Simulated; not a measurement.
{"subject": "GaAlAs₂ with Be on 3.12% of the Ga sites (3.4×10²⁰ cm⁻³)", "series": ["Dopants on 3.12% of the Ga sites of GaAlAs₂ (3.4×10²⁰ cm⁻³)", "Be on Ga in GaAlAs₂"], "host": {"name": "GaAlAs₂", "space_group": "P-4m2", "conventional_vectors_ang": {"a": [0.0, -4.014, 0.0], "b": [4.014, 0.0, 0.0], "c": [0.0, 0.0, 5.669]}, "about": "Its lattice was relaxed beforehand in our DFT code, with r²SCAN. It's an ordered model of an alloy whose real crystals are usually disordered.", "conduction_edge_at": "R", "valence_edge_at": "Γ"}, "cell": {"about": "One neutral dopant in a periodic cell with the undoped lattice, so the dopants form an ordered array, all of them substitutional, with no pairs, clusters or compensating defects. It doesn't show whether so much can be dissolved, or how much of it would be active in a real sample. In particular, one neutral dopant can't form a negative DX centre by taking another's electron.", "formula": "Ga31Al32As64Be", "nearest_dopants_apart_ang": 16.0, "vectors_ang": [[8.028, 8.028, 11.338], [8.028, -8.028, -11.338], [-8.028, 8.028, -11.338]]}, "structure": {"method": "r²SCAN in VASP 6.6.1 (our patched build), on a k-mesh of 3×3×3, through Γ, with our own optimiser. PBEsol first relaxed 6 starts with no symmetry in a cell of 64 atoms: the dopant on its site, with its neighbours moved out or in, with a bond broken in either of two ways, and shaken. r²SCAN then relaxed the lowest few there, each with the symmetry that it nearly had, and the best once more with no symmetry and a bond stretched. The lowest, and up to three others that might be lower at this concentration, were then relaxed in this cell. A form with less symmetry is taken only if it's lower by about 0.03 eV. In r²SCAN, a dopant whose valence differs from the replaced atom's began with a moment, and unless one is given lost it, or was lower without it. A hybrid's own relaxation, which wasn't run, might trap a carrier that this leaves free.", "site": "Ga site, beside 4 As", "point_group": "-42m", "keeps_the_site's_symmetry": true, "dopant's_move_ang": 0.0, "bonds_ang": ["As 2.305", "As 2.305", "As 2.305", "As 2.305"], "the_replaced_atom's_bonds_ang": ["As 2.460", "As 2.460", "As 2.460", "As 2.460"], "atoms_near_the_dopant_ang": ["Be 0.000 0.000 0.000", "As 0.000 1.876 1.338", "As 1.876 0.000 -1.338", "As -1.876 0.000 -1.338", "As 0.000 -1.876 1.338", "Ga 0.000 3.952 0.029", "Ga 3.952 0.000 -0.029", "Ga 0.000 -3.952 0.029", "Ga -3.952 0.000 -0.029", "Al 1.962 1.999 2.798", "Al 1.999 1.962 -2.798", "Al -1.999 -1.962 -2.798", "Al -1.962 -1.999 2.798", "Al -1.999 1.962 -2.798", "Al 1.962 -1.999 2.798", "Al 1.999 -1.962 -2.798", "Al -1.962 1.999 2.798"]}, "lattice_strain": {"method": "r²SCAN in VASP 6.6.1 (our patched build): the doped cell's stress, less the undoped cell's and corrected for the plane waves' cutoff and the forces left on its atoms, over the host's stiffness. This is the strain that would free the cell, to first order, averaged over the dopant's orientations. It includes the free carriers' own effect. The bands below are at the undoped lattice, and the gap's further change is the undoped host's under this strain, in r²SCAN.", "known_error": "Against measured lattices, for 17 dopants in Si, Ge, diamond, GaAs, GaSb and two oxides, the median error in the strain over the dopants' density was 0.25 Å³, or 9%, with every sign right, which passed our check. In those oxides, Nb's in SrTiO₃ was 1% too large, and Sn's in In₂O₃ 37% too small. It has no layered host.", "mean_linear_strain_percent": -0.132, "by_axis_percent": {"across c": -0.147, "along c": -0.101}, "linear_strain_over_the_dopants'_density_ang3": -3.86, "gap's_further_change_eV": 0.012}, "bands": {"method": "Each method is a self-consistent run in VASP 6.6.1 (our patched build) on the structure above, with a Gaussian smearing of 0.08 eV and no spin–orbit coupling. Our own script unfolds its orbitals by projecting them on the host's Bloch states. A doped cell's band edge is where most of the weight of the host's edge state has gone, so the dopant's own states may lie in the gap beyond it. Where the dopant splits degenerate states, an edge or valley is the mean of those that fold onto one k-point of the cell. Changes are from the same cell with no dopant, and an edge's own shift is against the mean potential at the cores of the host's atoms beyond the dopant's neighbours. A share on an atom is that of the weight within all the atoms' spheres. Carriers count as free where over half of their orbital (or 35%, if that gives a whole number of them) lies on the host's few states nearest the edge, or nearly all on its nearest dozen, and the edge itself holds some. Two filled orbitals that share one such state evenly count as one. The plane waves reach 430 eV, with the PAW files Al_GW, As_GW, Be_GW and Ga_d_GW. The undoped host's Fermi surface for that many carriers comes from fine k-meshes of its primitive cell, in the same method, at 0 K, and gives the rigid bands' values. The unfolded band's shift and slope at 4 pairs of k-points then give the values with the dopant, and those with the same carriers in a uniform background in its place. Those points lie away from the array's Bragg planes, on HSE06's surface for the nearest of 0.5, 1, 2 or 3 carriers in the cell. An ordered array also slows an orbital just by mixing in the host's states that it folds nearby, as a random alloy wouldn't. So the slope is divided by that which the same mixture of up to 14 of the nearest would have in the rigid bands. The Fermi level and the edges keep the array's repulsion between those states, except among nearly level ones, whose mean is taken. The optical mass is ne²/ε₀ωp², with ωp unscreened, so a measured plasma edge lies lower by about √ε∞. It has no enhancement by phonons. None of these functionals has the carriers' dynamical screening, which narrows a real doped crystal's gap, and only the hybrid has part of their exchange. The absorption edge is the lowest vertical transition that the carriers don't block, whether or not it's allowed, with no excitons or band tails. The band that holds no carriers is taken to shift as its edge does. The array folds host states near the valence edge onto each other, and the dopant's self-consistent potential mixes them. The scattering potential is the root-mean-square matrix element between those that first become nearly level, about 0.17 eV from the edge and 0.48 Å⁻¹ apart, times the cell's volume. Where a second band is nearly level at the same wavevector, the mean includes the element with it too, which may be zero by symmetry. In the Born approximation the rate of scattering between them goes as its square. It isn't a mobility, and says nothing of scattering between other states. It's left out where the dopant mixes them strongly with further levels.", "known_error": "The masses missed our check against measured plasma energies: for 10 pairs of host and dopant, HSE06's median error was 32%, and the meta-GGAs' 19 to 34%. In HSE06, Mo in In₂O₃ got no mass, and counts as a miss. P in Ge was within 1%, Sn in In₂O₃ about 10% too light, C in GaAs 45% too heavy, and Nb in SrTiO₃ 65% too light. Two labs' masses for Al in ZnO themselves differ by a factor of 1.8. The rise of the absorption edge, or of the Fermi level over the valence edge, missed our check: for 10 donors in oxides and GaN, HSE06's was always above the measured one, by a median of 0.24 eV, or 82%, and the meta-GGAs' by 0.23 to 0.29 eV. It had the right order in 39 of the 41 pairs of one lab's samples that differ by over 0.05 eV. The gap's narrowing by carriers missed our check: for Si in β-Ga₂O₃ and Zn in GaAs, HSE06 gave only about 12% of that inferred from measurements, and the meta-GGAs about 5%. In our tests on F in ZnO and Al in Si, a cutoff of 620 eV with finer grids moved the meta-GGAs' change of gap, Fermi level and mass by at most 1%. For Al in 54 atoms of Si, a finer k-mesh moved HSE06's by 3%, 1% and under 1%. The array's shape matters. For 147 dopants in two shapes of cell, scaled to one concentration, r²SCAN's change of gap differed by a median of 0.012 eV (28% of it), and for one in ten by over 0.04 eV, or more than its own size. Between two shapes of cell, for 120 donors and acceptors in r²SCAN, the dopant's effect on the Fermi level differed by a median of 0.006 eV (2% of its depth), and for one in ten by over 0.04 eV (9%). Its effect on the mass differed by under 4% of the mass for nine in ten.", "r²SCAN, a meta-GGA": {"k_mesh": "3×3×3, through Γ", "spin": "It was run without spin.", "outcome": "Each dopant gives 1 free hole to the host's valence band, or 3.4×10²⁰ cm⁻³.", "undoped_gap_eV": 1.448, "gap_change_eV": 0.006, "conduction_edge": {"shift_eV": 0.039, "weight_kept_percent": 98, "on_the_dopant_percent": 0.2, "split_between": [{"shift_eV": 0.032, "weight_percent": 91}, {"shift_eV": 0.12, "weight_percent": 7}]}, "valence_edge": {"shift_eV": 0.033, "weight_kept_percent": 99, "on_the_dopant_percent": 0.4}, "next_valleys": [{"band": "conduction", "at": "Γ", "from_the_edge_when_undoped_eV": 0.074, "change_eV": -0.004}, {"band": "conduction", "at": "0.94 of the way from Γ to M", "from_the_edge_when_undoped_eV": 0.304, "change_eV": -0.008}], "free_holes": {"with_the_dopant": {"fermi_level_below_the_valence_edge_eV": 0.119, "fermi_level_below_the_conduction_edge_eV": 1.573, "optical_mass_in_electron_masses": 0.466, "unscreened_plasma_energy_eV": 1.01}, "undoped_in_a_uniform_background": {"gap_change_eV": 0.007, "fermi_level_below_the_valence_edge_eV": 0.121, "absorption_edge's_rise_eV": 0.165, "optical_mass_in_electron_masses": 0.461, "unscreened_plasma_energy_eV": 1.01}, "undoped_with_rigid_bands": {"fermi_level_below_the_valence_edge_eV": 0.122, "absorption_edge's_rise_eV": 0.161, "optical_mass_in_electron_masses": 0.46, "optical_mass_by_axis": {"across c": 0.461, "along c": 0.458}, "unscreened_plasma_energy_eV": 1.01, "states_at_the_fermi_level_per_eV_cm3": 4.7e+21}, "rigid_bands'_change_with_spin_orbit_coupling": {"fermi_level's_depth_eV": 0.074, "optical_mass_percent": 24}}, "band_at_the_fermi_surface": {"slope_over_the_undoped_band's": 0.99, "at_each_pair_of_k_points": [0.99, 0.99, 0.99, 0.99], "with_only_the_seven_nearest_put_down_to_the_array": 0.99, "with_the_array's_own_slowing": 0.98, "weight_kept_percent": 98, "on_the_dopant_percent": 0.5, "on_the_replaced_atom_when_undoped_percent": 0.4}, "scattering_potential_for_holes_eV_ang3": 23.0, "notes": ["It's given no absorption edge with the dopant, since the conduction band wasn't followed at that transition's k-point."]}, "TASK, a meta-GGA made for band gaps": {"k_mesh": "3×3×3, through Γ", "spin": "It was run without spin.", "outcome": "Each dopant gives 1 free hole to the host's valence band, or 3.4×10²⁰ cm⁻³.", "undoped_gap_eV": 1.992, "gap_change_eV": 0.005, "conduction_edge": {"shift_eV": 0.048, "weight_kept_percent": 98, "on_the_dopant_percent": 0.2}, "valence_edge": {"shift_eV": 0.043, "weight_kept_percent": 99, "on_the_dopant_percent": 0.4}, "next_valleys": [{"band": "conduction", "at": "Γ", "from_the_edge_when_undoped_eV": 0.161, "change_eV": -0.007}, {"band": "conduction", "at": "0.94 of the way from Γ to M", "from_the_edge_when_undoped_eV": 0.354, "change_eV": -0.009}], "free_holes": {"with_the_dopant": {"fermi_level_below_the_valence_edge_eV": 0.122, "fermi_level_below_the_conduction_edge_eV": 2.119, "optical_mass_in_electron_masses": 0.463, "unscreened_plasma_energy_eV": 1.01}, "undoped_in_a_uniform_background": {"gap_change_eV": 0.007, "fermi_level_below_the_valence_edge_eV": 0.126, "optical_mass_in_electron_masses": 0.458, "unscreened_plasma_energy_eV": 1.02}, "undoped_with_rigid_bands": {"fermi_level_below_the_valence_edge_eV": 0.126, "optical_mass_in_electron_masses": 0.457, "optical_mass_by_axis": {"across c": 0.459, "along c": 0.453}, "unscreened_plasma_energy_eV": 1.02, "states_at_the_fermi_level_per_eV_cm3": 4.5e+21}}, "band_at_the_fermi_surface": {"slope_over_the_undoped_band's": 0.99, "at_each_pair_of_k_points": [0.98, 0.99, 0.99, 0.99], "with_only_the_seven_nearest_put_down_to_the_array": 0.98, "with_the_array's_own_slowing": 0.98, "weight_kept_percent": 98, "on_the_dopant_percent": 0.5, "on_the_replaced_atom_when_undoped_percent": 0.4}, "scattering_potential_for_holes_eV_ang3": 25.0}, "LAK, a meta-GGA made for gaps and bonding": {"k_mesh": "3×3×3, through Γ", "spin": "It was run without spin.", "outcome": "Each dopant gives 1 free hole to the host's valence band, or 3.4×10²⁰ cm⁻³.", "undoped_gap_eV": 1.812, "gap_change_eV": 0.0, "conduction_edge": {"shift_eV": 0.037, "weight_kept_percent": 98, "on_the_dopant_percent": 0.3}, "valence_edge": {"shift_eV": 0.037, "weight_kept_percent": 99, "on_the_dopant_percent": 0.5}, "next_valleys": [{"band": "conduction", "at": "Γ", "from_the_edge_when_undoped_eV": 0.144, "change_eV": -0.005}, {"band": "conduction", "at": "0.94 of the way from Γ to M", "from_the_edge_when_undoped_eV": 0.248, "change_eV": -0.005}], "free_holes": {"with_the_dopant": {"fermi_level_below_the_valence_edge_eV": 0.118, "fermi_level_below_the_conduction_edge_eV": 1.93, "optical_mass_in_electron_masses": 0.482, "unscreened_plasma_energy_eV": 0.989}, "undoped_in_a_uniform_background": {"gap_change_eV": 0.004, "fermi_level_below_the_valence_edge_eV": 0.12, "absorption_edge's_rise_eV": 0.139, "optical_mass_in_electron_masses": 0.477, "unscreened_plasma_energy_eV": 0.995}, "undoped_with_rigid_bands": {"fermi_level_below_the_valence_edge_eV": 0.12, "absorption_edge's_rise_eV": 0.136, "optical_mass_in_electron_masses": 0.476, "optical_mass_by_axis": {"across c": 0.476, "along c": 0.475}, "unscreened_plasma_energy_eV": 0.996, "states_at_the_fermi_level_per_eV_cm3": 4.6e+21}}, "band_at_the_fermi_surface": {"slope_over_the_undoped_band's": 0.99, "at_each_pair_of_k_points": [0.99, 0.99, 0.99, 0.99], "with_only_the_seven_nearest_put_down_to_the_array": 0.99, "with_the_array's_own_slowing": 0.98, "weight_kept_percent": 98, "on_the_dopant_percent": 0.6, "mostly_in_its_shell": "p", "on_the_replaced_atom_when_undoped_percent": 0.5}, "scattering_potential_for_holes_eV_ang3": 24.0, "notes": ["It's given no absorption edge with the dopant, since the conduction band wasn't followed at that transition's k-point."]}, "no_result": {"HSE06": "It wasn't run in this cell."}, "agreement": "The methods agree on the number of free carriers. At the undoped lattice the gap changes by no more than 0.01 eV in r²SCAN, TASK and LAK. Against the rigid bands', the optical mass changes by no more than 8% in r²SCAN, TASK and LAK."}, "run_times": ["PBEsol relaxation of a doped cell in VASP, 6 runs (64 atoms): 168 to 577 s each on 8 vCPUs (AMD EPYC, Intel Xeon).", "r²SCAN relaxation of a doped cell in VASP, 3 runs (64 to 128 atoms): 1,579 to 6,818 s each on 32 vCPUs (AMD EPYC).", "r²SCAN bands of the doped cell in VASP (128 atoms): 5,013 s on 32 vCPUs (AMD EPYC).", "r²SCAN bands of the undoped cell in VASP (128 atoms): 3,689 s on 32 vCPUs (AMD EPYC).", "r²SCAN bands of the undoped cell with carriers in a uniform background in VASP (128 atoms): 3,928 s on 32 vCPUs (AMD EPYC).", "TASK bands of the doped cell in VASP (128 atoms): 3,700 s on 32 vCPUs (AMD EPYC).", "TASK bands of the undoped cell in VASP (128 atoms): 3,321 s on 32 vCPUs (AMD EPYC).", "TASK bands of the undoped cell with carriers in a uniform background in VASP (128 atoms): 4,847 s on 32 vCPUs (AMD EPYC).", "LAK bands of the doped cell in VASP (128 atoms): 3,837 s on 32 vCPUs (Intel Xeon).", "LAK bands of the undoped cell in VASP (128 atoms): 3,050 s on 32 vCPUs (Intel Xeon).", "LAK bands of the undoped cell with carriers in a uniform background in VASP (128 atoms): 3,366 s on 32 vCPUs (AMD EPYC).", "r²SCAN stress of the doped cell in VASP (128 atoms): 3,793 s on 32 vCPUs (AMD EPYC).", "r²SCAN stress of the undoped cell in VASP (128 atoms): 5,130 s on 32 vCPUs (AMD EPYC)."]}